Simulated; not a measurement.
{"formula": "TiF4", "space_group": "C2/c", "property": "relaxed structure and formation energy", "method": {"name": "r²SCAN+rVV10", "program": "dft", "known_error": "On crystals of molecules or chains in our tests, it missed measured formation enthalpies by 0.07 eV per atom and volumes by 3% on average; but in 131 F-rich crystals, r²SCAN+rVV10, mostly without a U, made every volume smaller than the measured one, by 6% on average. Its competing phases and elements may have used any of our builds. Put on one zero, their energies agreed within 0.13 meV per atom in nine of ten, but about one magnetic run in fifty ended in another state."}, "notes": ["The hull is built from a list of measured and predicted phases of these elements, in the same method. Most of those were relaxed by a learned potential and then loosely by DFT, which in a few left the potential's cell as it was.", "In our tests the cohesive energies of 22 transition metals missed by 0.4 eV per atom on average, and a compound carries its elements' errors in proportion.", "A label such as F1 counts that element's sites, in the structure's order.", "The gap of a halide in r²SCAN+rVV10 is typically 25 to 35% too narrow, by our tests."], "caution": "Some of these results are doubtful; see the notes after them.", "values": {"formation_energy_eV_per_atom": -3.628, "energy_above_hull_meV_per_atom": 28, "cohesive_energy_eV_per_atom": 5.32, "band_gap_eV": 5.61, "gap_is_direct": false, "least_direct_gap_eV": 5.66, "density_g_per_cm3": 3.23, "volume_Å3_per_atom": 12.74, "magnetic_order": "none", "dimensions_of_bonding": 1, "is_polar": false, "nearest_neighbours_Å": {"Ti–F": 1.74}, "neighbours": {"Ti": "6 F (2 at 1.74, 2 at 1.89 and 2 at 2.09 Å) [TiF₆ octahedron, uneven bonds, angles 73 to 102°]", "F1": "2 Ti at 1.89 and 2.09 Å (107° apart)", "F2": "1 Ti at 1.74 Å"}, "shortest_distances_of_other_pairs_Å": {"Ti–Ti": 3.2}, "lowest_mixture_of_other_formulas": [{"formula": "TiF3", "space_group": "C2/c", "share_of_atoms": 0.533, "formation_energy_eV_per_atom": -3.669, "structure_is_from": "the Materials Project"}, {"formula": "TiF6", "space_group": "C2/c", "share_of_atoms": 0.467, "formation_energy_eV_per_atom": -2.508, "structure_is_from": "the Materials Project"}], "energy_above_that_mixture_meV_per_atom": -501}, "measured": ["Measured on TiF4 (Pnma): cohesive energy 5.06 eV per atom (heats of formation).", "Measured on TiF4 (Pnma): density 2.8 g/cm³ (298 K).", "Measured on TiF4 (Pnma): density 2.798 g/cm³ (293.7 K).", "Measured on TiF4 (amorphous): formation enthalpy -1649 kJ/mol.", "Measured on TiF4 (amorphous): formation enthalpy -1649.3 kJ/mol (298 K).", "Measured on TiF4 (Pnma): formation enthalpy -1649 kJ/mol (298 K, fluorine bomb calorimetry)."], "structure": {"cell": {"a": 9.143, "b": 5.706, "c": 4.884, "beta": 90.27}, "sites": [["Ti", "4e", 0, 0.1808, 0.25], ["F", "8f", 0.1083, 0.1017, 0.5669], ["F", "8f", 0.1248, 0.3734, 0.1039]], "relaxed_in": "r²SCAN+rVV10", "before_relaxation": {"source": "a calculated one from the Open Quantum Materials Database", "space_group": "C2/c", "cell": {"a": 8.578, "b": 5.414, "c": 4.741, "beta": 90.58}, "sites": [["Ti", "4e", 0, 0.1899, 0.25], ["F", "8f", 0.1164, 0.1085, 0.5779], ["F", "8f", 0.1337, 0.3919, 0.0877]]}}, "notes_on_the_results": {"notes": ["DFT reaches this structure both by itself and after a learned potential has taken the relaxation's first steps. No distortion of lower symmetry was looked for, except any that an order of spins or orbitals brings, so the crystal may be unstable against one.", "Through its 6 F, Ti shares edges with 2 Ti.", "The strongest bonds, judged by their lengths, form chains, and the shortest contact between those is F–F at 2.84 Å.", "The formation energy is relative to ω-Ti (lower in r²SCAN+rVV10 than its usual form) and F₂ molecules.", "The crystal lies 28 meV per atom above another structure of this formula, one from our own calculations in space group P-42_1m. That structure has a formation energy of −3.656 eV per atom and 12.2 Å³ per atom, and is listed with 10 atoms in its primitive cell. On its own mesh of k-points, that structure's gap is 5.2 eV in r²SCAN+rVV10.", "Another structure of this formula, one from the Materials Project in space group Pnma, lies 19 meV per atom below the crystal.", "No moments survive from a start with parallel spins.", "The band gap is indirect, from Γ to a point near k = (0.83, 0.3, 0.23). The least direct gap lies at a point near k = (0.17, 0, 0.19). Here k is in the reciprocal axes of the conventional cell."]}, "run_times": {"relaxation_and_ground_state": ["The learned potential PET-MAD, first guess at the structure, which DFT may not use (10 atoms): 11 s on 4 vCPUs (AMD EPYC).", "r²SCAN+rVV10 single point, 2 runs (10 atoms, spin-polarised): 8 s (72 k-points) and 8 s (96 k-points) on 4 vCPUs (Intel Xeon).", "r²SCAN+rVV10 relaxation, 2 runs (10 atoms): 9 s (72 k-points, 9 steps) and 11 s (300 k-points, 2 steps) on 16 vCPUs (Intel Xeon).", "r²SCAN+rVV10 relaxation, 2 runs (10 atoms, 50 k-points): 7 s (7 steps) and 10 s (8 steps) on 4 vCPUs (Intel Xeon).", "r²SCAN+rVV10 single point with band energies (10 atoms, 72 k-points, bands at 118 k-points): 8 s on 16 vCPUs (Intel Xeon).", "r²SCAN+rVV10 single point with band energies (10 atoms, 72 k-points, bands at 36 k-points): 5 s on 4 vCPUs (Intel Xeon).", "Together these used 11 vCPU-minutes."]}}